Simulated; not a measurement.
{"series": "Loss of OMe from Y(OMe)Z2 as a radical, in the gas", "what_changes": "the ligand Z, which stays", "about": "These values are gathered from the members' own records, and the series may have further members that aren't given here. A pair of members is compared in the methods that have both. The methods disagree on it if two put it in opposite orders, each by more than any stated margin, and it's otherwise too close to tell if one is within that margin. Signs are counted likewise. A percentage is null where the mean size is within the margin. Agreement between methods doesn't show that they're right.", "quantities": [{"quantity": "the reaction's enthalpy at 298 K, in kJ/mol", "methods_and_checks": ["Single points, in Gaussian bases, on PBE0-D3(BJ) structures, with shared vibrational and spin–orbit terms. CCSD(T) is in a triple-zeta basis, with MP2's correction to quadruple zeta. A member may never have been made. The check that follows covers only the members that are marked as within it. On 30 measured transition metals' bond enthalpies (nearly all to F, Cl or methyl, and none of them to Zr or Hf), ωB97M-V is off by a mean of 18 kJ/mol (4.8%), and passes the marks that were set beforehand."], "members": [{"member": "YCp2(OMe) (Z = Cp)", "note": "The DFT code warned of YCp2 in CCSD(T) (large singles), so that method's value is less sure.", "ωB97M-V": 479.9, "PBE0-D3(BJ)": 455.9, "r²SCAN-D4": 457.1, "ωB97M(2)": 474.3, "CCSD(T)": 484.1}, {"member": "YCl2(OMe) (Z = Cl)", "ωB97M-V": 489.6, "PBE0-D3(BJ)": 468.3, "r²SCAN-D4": 468.4, "ωB97M(2)": 485.9, "CCSD(T)": 495.9}, {"member": "Y(OMe)3 (Z = OMe, methoxo)", "ωB97M-V": 460.0, "PBE0-D3(BJ)": 432.8, "r²SCAN-D4": 432.5, "ωB97M(2)": 451.0, "CCSD(T)": 462.6}], "agreement": {"margin": 4.0, "all methods": {"on_each_member's_sign": {"agree": 3, "disagree": 0}, "on_each_pair's_order": {"agree": 3, "disagree": 0}}, "PBE0-D3(BJ) against ωB97M-V": {"on_each_member's_sign": {"agree": 3, "disagree": 0}, "on_each_pair's_order": {"agree": 3, "disagree": 0}, "mean_difference": -24.2, "mean_absolute_difference_as_percent_of_the_mean_size": 5.1, "mean_absolute_difference_in_changes_between_members_as_percent_of_their_mean_size": 19.9}, "r²SCAN-D4 against ωB97M-V": {"on_each_member's_sign": {"agree": 3, "disagree": 0}, "on_each_pair's_order": {"agree": 3, "disagree": 0}, "mean_difference": -23.8, "mean_absolute_difference_as_percent_of_the_mean_size": 5.0, "mean_absolute_difference_in_changes_between_members_as_percent_of_their_mean_size": 21.3}, "ωB97M(2) against ωB97M-V": {"on_each_member's_sign": {"agree": 3, "disagree": 0}, "on_each_pair's_order": {"agree": 3, "disagree": 0}, "mean_difference": -6.1, "mean_absolute_difference_as_percent_of_the_mean_size": 1.3, "mean_absolute_difference_in_changes_between_members_as_percent_of_their_mean_size": 17.9}, "CCSD(T) against ωB97M-V": {"on_each_member's_sign": {"agree": 3, "disagree": 0}, "on_each_pair's_order": {"agree": 3, "disagree": 0}, "mean_difference": 4.37, "mean_absolute_difference_as_percent_of_the_mean_size": 0.9, "mean_absolute_difference_in_changes_between_members_as_percent_of_their_mean_size": 12.5}}}, {"quantity": "the length of the bond that breaks, in Å", "methods_and_checks": ["Relaxed in PBE0-D3(BJ), in the DFT code. On 33 measured gas-phase bond lengths, PBE0-D3(BJ) is off by a mean of 0.009 Å (0.5%), and passes the marks that were set beforehand."], "members": [{"member": "YCp2(OMe) (Z = Cp)", "PBE0-D3(BJ)": 2.014}, {"member": "YCl2(OMe) (Z = Cl)", "PBE0-D3(BJ)": 1.968}, {"member": "Y(OMe)3 (Z = OMe, methoxo)", "PBE0-D3(BJ)": 2.025}]}]}